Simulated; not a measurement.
{"material": "monolayer PtSe₂ on Sb(01-12)", "family": "contacts to monolayer semiconductors", "design": {"channel": "PtSe2", "contact": "Sb", "face": "(01-12)"}, "system": "monolayer PtSe₂ on Sb(01-12)", "channel": "PtSe₂", "contact": "Sb", "contact_structure": "arsenic type", "contact_face": "(01-12)", "method": "One unstrained sheet on a slab of the contact, relaxed in r²SCAN+rVV10 by our DFT code, with 0.1 eV of Gaussian smearing, from a structure that the learned potential PET-MAD had chosen and relaxed. The free sheet's HSE06 band edges, with spin–orbit shifts from r²SCAN in VASP, are placed by the electrostatic potential at the sheet's innermost atoms. The values are the cells' weighted mean.", "check_against_measurements": {"summary": "Against published spectra of 18 monolayers on clean conductors (such as those of Bruix et al.), hole barriers were 0.20 eV off (root mean square, and 0.64 at worst), and the change from one channel to another 0.13 eV off, while three monolayer transistors' electron barriers (Xing et al. and Liu et al.) were 0.16 to 0.63 eV under the calculated ones. The change from one contact to another is much less sure: in those spectra it was 0.23 eV off, no better than predicting no change (0.20), and in devices, mostly of thicker flakes that were calculated as one sheet, it was 0.34 eV off against 0.42, a gain that rests on one laboratory's series, with only 5 of 14 large calculated changes measured at half their size or more. One more measured contact gave no result, as its relaxation didn't settle. A later comparison, with one spectrum each of MoSSe, WSSe, PtTe₂, phosphorene, arsenene and PbI₂ (such as that of Sakano et al.), was worse: their hole barriers were 0.38 eV off (0.73 for phosphorene), and a change of channel 0.41 eV, against 0.73 for predicting none. Beyond those, only the dichalcogenides of Mo and W, PtSe₂, InSe and GaSe were compared. The other properties, the metallic compounds and most of the other contacts weren't.", "properties": {"electron barrier": {"bar": "missed, with an error of 0.23 eV in a change of contact in spectra, against 0.20 for predicting no change, though it met the bar in devices and, over all the spectra, for a change of channel", "least_change_taken_as_resolved": "0.45 eV"}, "hole barrier": {"bar": "missed, with an error of 0.23 eV in a change of contact in spectra, against 0.20 for predicting no change, though it met the bar in devices and, over all the spectra, for a change of channel", "least_change_taken_as_resolved": "0.45 eV"}}, "failed": {"a barrier's change between two contacts, against spectra": "an error in a change of 0.23 eV, against a bar of 0.40 and 0.20 for predicting no change, though it beat that against devices"}}, "limits": "This is an ideal, clean and static contact to an undoped sheet, unlike a metal that is evaporated straight onto one. The free sheet's edges are moved rigidly, which leaves out the contact's screening of the gap and the mixing of their states. Barriers read from transistors can be far lower. Only pure Fe, Co and Ni have spin, and no charge density wave is looked for, though a contact's free top layer can relax into one. The sheet can shift one thin slab's work function by up to about 0.3 eV.", "definitions": "The electron barrier is the sheet's conduction edge less the Fermi level, and the hole barrier the Fermi level less its valence edge. The spacing is between the two facing planes of atoms. The work of separation parts the two without letting either relax.", "free_sheet": {"structure": "1T", "lattice_A": [3.684, 3.684], "ionisation_energy_eV": 5.874, "electron_affinity_eV": 4.133}, "values": {"electron_barrier_eV": 0.626, "hole_barrier_eV": 1.116, "work_function_of_slab_underside_eV": 4.283, "vacuum_level_change_on_adding_sheet_eV": 0.457, "rigid_work_of_separation_J_per_m2": 0.402, "spacing_between_outer_planes_A": 3.122}, "cells": [{"contact_thickness": "8 planes", "contact_strains": [0.0301, -0.0299], "area_A2": 58.78, "weight": 0.5, "values": {"electron_barrier_eV": 0.541, "hole_barrier_eV": 1.2, "work_function_of_slab_underside_eV": 4.194, "vacuum_level_change_on_adding_sheet_eV": 0.462, "rigid_work_of_separation_J_per_m2": 0.388, "spacing_between_outer_planes_A": 3.087}, "largest_force_eV_per_A": 0.007, "structure_from_learned_potential": {"cell_A": [[0.0, 6.382, 0.0], [-9.211, -3.191, 0.0], [0.0, 0.0, 28.988]], "symbols": ["Pt", "Se", "Se", "Pt", "Se", "Se", "Pt", "Se", "Se", "Pt", "Se", "Se", "Pt", "Se", "Se", "Sb", "Sb", "Sb", "Sb", "Sb", "Sb", "Sb", "Sb", "Sb", "Sb", "Sb", "Sb", "Sb", "Sb", "Sb", "Sb", "Sb", "Sb", "Sb", "Sb", "Sb", "Sb", "Sb", "Sb"], "positions_A": [[-7.536, 0.785, 20.643], [-7.54, 2.91, 21.987], [-5.69, 1.851, 19.319], [-3.855, 0.786, 20.65], [-3.856, 2.917, 21.984], [-2.013, 1.847, 19.319], [-5.698, 3.976, 20.649], [-5.698, 6.106, 21.985], [-3.864, 5.043, 19.32], [-0.17, 0.787, 20.651], [-0.171, 2.919, 21.98], [1.668, 1.847, 19.318], [-2.015, 3.976, 20.643], [-2.013, 6.101, 21.988], [-0.169, 5.045, 19.327], [-3.225, 3.3, 16.131], [-0.156, 0.114, 16.125], [-6.294, 0.115, 16.129], [-0.308, 3.576, 16.131], [-6.451, 3.583, 16.126], [-3.38, 0.385, 16.125], [-0.135, 3.331, 13.256], [-6.276, 3.331, 13.256], [-3.205, 0.14, 13.256], [-6.49, 0.363, 13.249], [-3.42, 3.554, 13.249], [-0.349, 0.363, 13.249], [-6.411, 0.28, 9.86], [-3.34, 3.471, 9.86], [-0.27, 0.28, 9.86], [-3.554, 0.503, 9.858], [-0.484, 3.694, 9.858], [-6.625, 3.694, 9.858], [-3.475, 0.421, 7.003], [-0.405, 3.611, 7.003], [-6.546, 3.611, 7.003], [-0.619, 0.643, 7.0], [-6.76, 0.643, 7.0], [-3.689, 3.834, 7.0]]}, "structure_after_dft": {"cell_A": [[0.0, 6.382, 0.0], [-9.211, -3.191, 0.0], [0.0, 0.0, 28.988]], "symbols": ["Pt", "Se", "Se", "Pt", "Se", "Se", "Pt", "Se", "Se", "Pt", "Se", "Se", "Pt", "Se", "Se", "Sb", "Sb", "Sb", "Sb", "Sb", "Sb", "Sb", "Sb", "Sb", "Sb", "Sb", "Sb", "Sb", "Sb", "Sb", "Sb", "Sb", "Sb", "Sb", "Sb", "Sb", "Sb", "Sb", "Sb"], "positions_A": [[-7.533, 0.861, 20.658], [-7.526, 2.984, 21.992], [-5.695, 1.938, 19.324], [-3.858, 0.865, 20.661], [-3.868, 2.998, 21.989], [-2.004, 1.916, 19.337], [-5.699, 4.057, 20.655], [-5.693, 6.186, 21.991], [-3.854, 5.129, 19.326], [-0.17, 0.856, 20.676], [-0.169, 2.991, 21.986], [1.656, 1.921, 19.333], [-2.019, 4.05, 20.662], [-2.025, 6.173, 21.995], [-0.171, 5.106, 19.346], [-3.239, 3.276, 16.254], [-0.165, 0.121, 16.233], [-6.302, 0.09, 16.253], [-0.357, 3.605, 15.989], [-6.493, 3.588, 15.986], [-3.426, 0.39, 15.989], [-0.135, 3.331, 13.119], [-6.276, 3.331, 13.119], [-3.205, 0.14, 13.119], [-6.49, 0.363, 13.349], [-3.42, 3.554, 13.349], [-0.349, 0.363, 13.349], [-6.411, 0.28, 10.013], [-3.34, 3.471, 10.013], [-0.27, 0.28, 10.013], [-3.554, 0.503, 9.733], [-0.484, 3.694, 9.733], [-6.625, 3.694, 9.733], [-3.475, 0.421, 6.842], [-0.405, 3.611, 6.842], [-6.546, 3.611, 6.842], [-0.619, 0.643, 7.15], [-6.76, 0.643, 7.15], [-3.689, 3.834, 7.15]]}}, {"contact_thickness": "10 planes", "contact_strains": [0.0301, -0.0299], "area_A2": 58.78, "weight": 0.5, "values": {"electron_barrier_eV": 0.71, "hole_barrier_eV": 1.032, "work_function_of_slab_underside_eV": 4.371, "vacuum_level_change_on_adding_sheet_eV": 0.453, "rigid_work_of_separation_J_per_m2": 0.417, "spacing_between_outer_planes_A": 3.156}, "largest_force_eV_per_A": 0.035, "structure_from_learned_potential": {"cell_A": [[0.0, 6.382, 0.0], [-9.211, -3.191, 0.0], [0.0, 0.0, 32.008]], "symbols": ["Pt", "Se", "Se", "Pt", "Se", "Se", "Pt", "Se", "Se", "Pt", "Se", "Se", "Pt", "Se", "Se", "Sb", "Sb", "Sb", "Sb", "Sb", "Sb", "Sb", "Sb", "Sb", "Sb", "Sb", "Sb", "Sb", "Sb", "Sb", "Sb", "Sb", "Sb", "Sb", "Sb", "Sb", "Sb", "Sb", "Sb", "Sb", "Sb", "Sb", "Sb", "Sb", "Sb"], "positions_A": [[-15.96, 1.223, 23.665], [-15.963, 3.354, 24.997], [-14.122, 2.284, 22.337], [-12.277, 1.229, 23.672], [-12.277, 3.359, 24.999], [-10.439, 2.29, 22.335], [-14.122, 4.415, 23.659], [-14.122, 6.535, 25.008], [-12.274, 5.493, 22.344], [-8.593, 1.223, 23.657], [-8.59, 3.346, 25.002], [-6.752, 2.291, 22.331], [-10.428, 4.416, 23.661], [-10.43, 6.539, 25.004], [-8.588, 5.475, 22.329], [-3.223, 3.264, 19.232], [-0.14, 0.071, 19.254], [-6.293, 0.064, 19.268], [-0.314, 3.557, 19.162], [-6.453, 3.554, 19.166], [-3.387, 0.362, 19.167], [-0.135, 3.331, 16.232], [-6.276, 3.331, 16.232], [-3.205, 0.14, 16.232], [-6.49, 0.363, 16.252], [-3.42, 3.554, 16.252], [-0.349, 0.363, 16.252], [-6.411, 0.28, 13.158], [-3.34, 3.471, 13.158], [-0.27, 0.28, 13.158], [-3.554, 0.503, 13.092], [-0.484, 3.694, 13.092], [-6.625, 3.694, 13.092], [-3.475, 0.421, 9.941], [-0.405, 3.611, 9.941], [-6.546, 3.611, 9.941], [-0.619, 0.643, 9.945], [-6.76, 0.643, 9.945], [-3.689, 3.834, 9.945], [-0.54, 0.561, 7.038], [-6.68, 0.561, 7.038], [-3.61, 3.752, 7.038], [-6.895, 3.974, 7.0], [-3.824, 0.784, 7.0], [-0.754, 3.974, 7.0]]}, "structure_after_dft": {"cell_A": [[0.0, 6.382, 0.0], [-9.211, -3.191, 0.0], [0.0, 0.0, 32.008]], "symbols": ["Pt", "Se", "Se", "Pt", "Se", "Se", "Pt", "Se", "Se", "Pt", "Se", "Se", "Pt", "Se", "Se", "Sb", "Sb", "Sb", "Sb", "Sb", "Sb", "Sb", "Sb", "Sb", "Sb", "Sb", "Sb", "Sb", "Sb", "Sb", "Sb", "Sb", "Sb", "Sb", "Sb", "Sb", "Sb", "Sb", "Sb", "Sb", "Sb", "Sb", "Sb", "Sb", "Sb"], "positions_A": [[-15.968, 1.146, 23.687], [-15.978, 3.279, 25.009], [-14.118, 2.206, 22.368], [-12.28, 1.15, 23.71], [-12.275, 3.285, 25.02], [-10.454, 2.215, 22.362], [-14.128, 4.338, 23.69], [-14.133, 6.458, 25.026], [-12.281, 5.411, 22.378], [-8.6, 1.15, 23.674], [-8.596, 3.272, 25.011], [-6.752, 2.213, 22.354], [-10.431, 4.343, 23.685], [-10.425, 6.465, 25.02], [-8.588, 5.404, 22.347], [-3.209, 3.306, 19.187], [-0.131, 0.11, 19.208], [-6.283, 0.101, 19.221], [-0.329, 3.605, 19.136], [-6.466, 3.6, 19.136], [-3.403, 0.413, 19.143], [-0.135, 3.331, 16.234], [-6.276, 3.331, 16.234], [-3.205, 0.14, 16.234], [-6.49, 0.363, 16.254], [-3.42, 3.554, 16.254], [-0.349, 0.363, 16.254], [-6.411, 0.28, 13.12], [-3.34, 3.471, 13.12], [-0.27, 0.28, 13.12], [-3.554, 0.503, 13.032], [-0.484, 3.694, 13.032], [-6.625, 3.694, 13.032], [-3.475, 0.421, 9.942], [-0.405, 3.611, 9.942], [-6.546, 3.611, 9.942], [-0.619, 0.643, 9.966], [-6.76, 0.643, 9.966], [-3.689, 3.834, 9.966], [-0.54, 0.561, 7.055], [-6.68, 0.561, 7.055], [-3.61, 3.752, 7.055], [-6.895, 3.974, 6.989], [-3.824, 0.784, 6.989], [-0.754, 3.974, 6.989]]}}], "run_times": ["starting structure from the learned potential PET-MAD, 2 runs (39 to 45 atoms): 24 s each on 16 vCPUs (Intel Xeon).", "r²SCAN+rVV10 relaxation in our DFT code, 2 runs (39 to 45 atoms): 215 to 464 s each on 16 vCPUs (AMD EPYC).", "r²SCAN+rVV10 single point in our DFT code, 2 runs (39 to 45 atoms): 86 to 118 s each on 16 vCPUs (AMD EPYC).", "r²SCAN+rVV10 single points on the whole and its two parts in our DFT code, 2 runs (39 to 45 atoms): 79 to 81 s each on 16 vCPUs (AMD EPYC)."]}